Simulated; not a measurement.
{"formula": "C4H4ClCuN2S", "space_group": "P-1", "property": "band gap under pressure", "method": {"name": "r²SCAN+rVV10, from cells of slightly less and more volume with the shape and atoms relaxed, at 0 K", "program": "dft", "known_error": "In our tests of r²SCAN on nine mostly stiff crystals without moments, the gap's dE/d ln V was on average 1.0 eV from the measured one and its dE/dP 7 meV per GPa, though a soft crystal's error per GPa can be many times that."}, "notes": ["Its molecules, chains or layers are only weakly bound to one another, so the modulus, and any slope per GPa, is rough.", "The remaining notes are on the crystal's structure and ground state.", "r²SCAN binds monovalent Cu in halides too weakly against divalent Cu and the metal, by 0.3 to 0.5 eV for each Cu atom in our tests against measurement. So it makes the real CuCl, CuBr and CuI unstable, and halides with less Cu too stable.", "r²SCAN+rVV10 puts Cu's and Ag's filled d levels too high, so such a compound's gap is typically 0.6 to 1.1 eV too narrow, and can close."], "caution": "Some of these results are doubtful; see the notes after them.", "values": {"gap_slope_with_pressure_meV_per_GPa": -6.3, "gap_slope_with_log_volume_eV": 0.11, "least_direct_gap_slope_with_log_volume_eV": 0.27, "hydrostatic_bulk_modulus_GPa": 17.3}, "structure": {"cell": {"a": 7.234, "b": 7.334, "c": 12.867, "alpha": 84.63, "beta": 83.88, "gamma": 63.87}, "sites": [["Cu", "2i", 0.0514, 0.1835, 0.2546], ["Cu", "2i", 0.1659, 0.0036, 0.8425], ["C", "2i", 0.1046, 0.3911, 0.6842], ["C", "2i", 0.1567, 0.6198, 0.561], ["C", "2i", 0.2634, 0.4708, 0.4896], ["C", "2i", 0.2877, 0.2776, 0.5199], ["C", "2i", 0.2912, 0.9158, 0.0615], ["C", "2i", 0.3315, 0.4025, 0.9804], ["C", "2i", 0.4165, 0.3726, 0.8793], ["C", "2i", 0.4495, 0.2735, 0.0586], ["N", "2i", 0.0796, 0.5832, 0.6557], ["N", "2i", 0.2073, 0.2436, 0.6144], ["N", "2i", 0.3636, 0.8795, 0.9606], ["N", "2i", 0.3985, 0.7848, 0.1389], ["H", "2i", 0.1306, 0.7758, 0.5418], ["H", "2i", 0.2368, 0.0955, 0.6397], ["H", "2i", 0.18, 0.5225, 0.9989], ["H", "2i", 0.3243, 0.5053, 0.414], ["H", "2i", 0.3385, 0.8166, 0.2159], ["H", "2i", 0.3635, 0.1492, 0.4706], ["H", "2i", 0.347, 0.4702, 0.8121], ["H", "2i", 0.3956, 0.2945, 0.1407], ["S", "2i", 0.0136, 0.3363, 0.8041], ["S", "2i", 0.0678, 0.1279, 0.0912], ["Cl", "2i", 0.2523, 0.9214, 0.3641], ["Cl", "2i", 0.3723, 0.8024, 0.7062]], "relaxed_in": "r²SCAN+rVV10", "starting_structure": "a measured one from the Crystallography Open Database"}, "ground_state": {"method": "r²SCAN+rVV10", "program": "dft", "energy_above_hull_meV_per_atom": 239, "band_gap_eV": 1.15, "magnetic_order": "none"}, "notes_on_the_results": {"notes": ["With 2% less and more volume (steps of 0.02 in ln V), and the shape and atoms relaxed, the pressure changes by +0.37 and −0.32 GPa, which is a bulk modulus of 17.3 GPa. Each 1% of volume changes a by 0.77%, b by 0.25% and c by 0.15%, and the angles too.", "The r²SCAN+rVV10 gap changes by −2 meV when squeezed and by +2 meV when stretched, so dE/d ln V is 0.11 eV and dE/dP is −6.3 meV per GPa.", "The least direct gap changes by −5 meV when squeezed and by +6 meV when stretched, so its dE/d ln V is 0.27 eV and its dE/dP is −15.6 meV per GPa.", "A slope of under 1 eV in the volume is within the method's error, so even its sign is unsure.", "The remaining notes are on the crystal's structure and ground state.", "Its volume ends 5% smaller than in the measured structure from which it began. The calculation leaves out thermal and zero-point expansion."]}, "run_times": {"this_property": ["r²SCAN+rVV10 relaxation in a fixed cell, 9 runs (52 atoms, 75 k-points): from 31 s (1 step) to 99 s (7 steps) on 16 vCPUs (AMD EPYC), summing to 11 min.", "r²SCAN+rVV10 single point with band energies, 3 runs (52 atoms, 18 k-points, bands at 38 k-points): 17 to 24 s each on 16 vCPUs (AMD EPYC), summing to 63 s.", "Together these used 3.2 vCPU-hours."]}}